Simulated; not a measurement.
{"fragment": "BHOC(CH3)(CHC(CH3)(O))", "formula": "BC5H8O2", "face": "Mo(110)", "about": "Part of a network of reactions for the thermal atomic layer deposition of Mo on itself. The slab was cut from the crystal at rev-vdW-DF2's lattice (a = 3.149 Å), and is 6.7 Å thick, with its lowest 50% of atoms held. In rev-vdW-DF2's tests of this slab with Cl, CO and an adatom, a finer k-mesh than the energies' moved an energy of adsorption by up to 0.03 eV (1.5%), a wider cell (where the site was the same) by 0.02 eV (0.8%), and more held layers by 0.02 eV (0.9%), where the percentages are of those energies' mean size. ", "method": "Plane-wave PAW DFT. rev-vdW-DF2 made the structures and vibrations, from starts that learned potentials proposed, and r²SCAN+rVV10, optB88-vdW and RPBE are single points on those structures. optB88-vdW is close kin to rev-vdW-DF2, so their agreement shows little, and RPBE has no dispersion, so it binds large fragments too weakly. A star marks what is adsorbed. Each fragment is alone in its cell on a clean face, where a film that grows is crowded and rough. Energies are electronic, with no zero-point energy unless they say so. The slab is Mo64, with its lowest 32 atoms held, in a cell of 1.12 nm² by 25 Å, with a dipole correction. Its k-mesh is 2×2 shifted for structures and 3×3 for energies, which are extrapolated from a Gaussian smearing of 0.2 eV. Each energy had a search for lower electronic states. rev-vdW-DF2's also tested for a magnet, and the other methods have spin only where it found one. Free molecules and solids were relaxed in rev-vdW-DF2 too, in cells and meshes of their own, and each method has one cutoff for them and the slab. Atoms count as bonded within 1.22 times the sum of their covalent radii plus 0.1 Å, and hollows of different stacking aren't told apart. Wavenumbers are with the slab held still, so by the reduced mass the stretch of a bond to one of its atoms is too low, by up to about half where that atom is much the lighter.", "search": "The learned potential PET-MAD relaxed 112 starts, which were made by docking it at random sites. It then tried 96 changes to the lowest. Another learned potential relaxed 144 more starts. DFT relaxed 5 of the proposed structures.", "known_errors": ["Against 9 binding energies of H, O and small molecules on Ru, Rh and Ir, derived from measurements, the mean absolute error was 0.33 eV (29% of the mean size) in rev-vdW-DF2, 0.49 (43%) in r²SCAN+rVV10, 0.33 (29%) in optB88-vdW and 0.29 (25%) in RPBE. In rev-vdW-DF2, all of them were too strong. RPBE's error is mostly that of NH₃ and two alkanes, which it binds too weakly or not at all. In rev-vdW-DF2, 7 differences between them of over 0.2 eV (0.61 on average) were 25% off, and 100% had the right sign. So rev-vdW-DF2 missed our pass mark (0.2 eV and 25%, with differences under 50% off and 85% right in sign). Trends between faces are barely tested. No measured case had a halogen, a precursor or a large ligand, or was on Mo or a compound.", "A random 75 early fragments were searched again, about three times as hard and from another seed. In rev-vdW-DF2 that found a state over 0.1 eV lower (3% of a mean formation energy) in 6 of them, by at most 0.8 eV. The larger ones among them had had about 50 to 65 starts on PET-MAD, where later ones have 112."], "first_starts_that_became_something_else_on_PET-MAD": {"cyclo[BHC(CH3)(CHC(CH3)(O))O]*": 14, "cyclo[BHC(CH3)(O)CHC(CH3)O]*": 4, "cyclo[BHOC(CH3)CHC(CH3)O]*": 3, "[CH3][C]([O])[CH]1[BH]2[O][C]21[CH3]*": 2, "others": 4}, "formation_energy_eV": {"reaction": "BH3(g) + 2 H2O(g) + 5 CH4(g) → BHOC(CH3)(CHC(CH3)(O))* + 9.5 H2(g)", "rev-vdW-DF2": 0.74, "r²SCAN+rVV10": 1.14, "optB88-vdW": 0.78, "RPBE": 3.59, "range": "2.85 eV, 182% of their mean size (0.40 eV without RPBE)", "signs": "agree"}, "in_rev-vdW-DF2": {"bonded": "B to 3 Mo; H to 1 Mo; C to 1 Mo (×2); C to 2 Mo; O to 2 Mo", "bonds_to_the_slab_Å": {"B1–Mo(s)": [2.17, 2.37, 2.66], "H2–Mo(s)": [1.89], "C4–Mo(s)": [2.21], "C9–Mo(s)": [2.42, 2.52], "C11–Mo(s)": [2.23], "O16–Mo(s)": [2.1, 2.28]}, "own_bonds_Å": {"B1–H2": 1.31, "B1–O3": 1.38, "O3–C4": 1.46, "C4–C5": 1.51, "C4–C9": 1.49, "C9–C11": 1.46, "C11–C12": 1.51, "C11–O16": 1.4}, "bader_charge_e": -1.66, "bader_charges_e": {"B1": 0.78, "O3": -1.28, "C4": 0.19, "C5": 0.02, "C9": -0.23, "C11": 0.31, "C12": 0.04, "O16": -1.1}, "work_function_eV": {"clean": 4.84, "with_it": 4.44}, "d_band_centre_of_the_bonded_atoms_when_clean_eV": -0.21, "largest_move_of_a_slab_atom_Å": 0.16, "wavenumbers_cm-1": "91 99 121 135 169 209 214 232 249 274 284 322 364 406 410 432 458 490 554 590 745 784 841 886 973 996 1000 1038 1094 1162 1191 1232 1337 1349 1351 1397 1405 1412 1425 1435 1789 2880 2890 2929 2941 3004 3004 3027", "poses_and_their_eV_above_it_on_the_structures_mesh": [["B to 3 Mo; H to 1 Mo; C to 1 Mo (×2); C to 2 Mo; O to 2 Mo", 0.0], ["B to 3 Mo; H to 1 Mo; O to 1 Mo; C to 2 Mo (×2); C to 1 Mo; O to 3 Mo", 0.11], ["B to 3 Mo; H to 1 Mo; O to 1 Mo; C to 1 Mo (×3); O to 3 Mo", 0.16], ["B to 3 Mo; H to 1 Mo; C to 1 Mo (×2); C to 2 Mo; O to 2 Mo", 0.18]], "structure_Å": "B1 0.00 0.00 1.68; H2 -0.60 -1.13 1.97; O3 0.41 0.72 2.78; C4 1.24 1.81 2.25; C5 0.95 3.06 3.04; H6 1.01 2.84 4.12; H7 1.67 3.86 2.81; H8 -0.07 3.44 2.84; C9 2.64 1.32 2.14; H10 2.75 0.34 2.61; C11 3.93 2.01 2.11; C12 4.96 1.68 3.16; H13 4.74 2.23 4.09; H14 5.97 1.97 2.82; H15 4.97 0.60 3.38; O16 4.02 3.32 1.63; Mo(s) 1.18 1.31 0.10; Mo(s) -0.70 -1.30 0.09; Mo(s) -1.66 1.25 0.01; Mo(s) 3.87 1.11 0.07; Mo(s) 2.87 3.91 -0.01; Mo(s) 5.64 3.75 0.08"}, "run_times": ["a search for a fragment's poses with the learned potential PET-MAD (80 atoms): 537 s on 16 vCPUs (AMD EPYC).", "relaxations with a learned potential, and not DFT (80 atoms): 25 s on one shared H100.", "rev-vdW-DF2 relaxation of a slab, 6 runs (64 to 80 atoms): 29 to 430 s each on 16 vCPUs (AMD EPYC, Intel Xeon).", "rev-vdW-DF2 single point on a slab, with a search for lower electronic states, 3 runs (64 to 80 atoms): 20 to 634 s each on 16 vCPUs (AMD EPYC, Intel Xeon).", "r²SCAN+rVV10 single point on a slab, with a search for lower electronic states, 2 runs (64 to 80 atoms): 166 to 378 s each on 16 vCPUs (AMD EPYC, Intel Xeon).", "optB88-vdW single point on a slab, with a search for lower electronic states, 2 runs (64 to 80 atoms): 41 to 84 s each on 16 vCPUs (AMD EPYC, Intel Xeon).", "RPBE single point on a slab, with a search for lower electronic states, 2 runs (64 to 80 atoms): 45 to 105 s each on 16 vCPUs (AMD EPYC, Intel Xeon).", "rev-vdW-DF2 force constants of an adsorbate by finite differences in the DFT code, 3 runs (80 atoms): 463 to 1,023 s each on 16 vCPUs (AMD EPYC, Intel Xeon)."]}